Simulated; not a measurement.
{"formula": "VCr2Mn", "space_group": "F-43m", "property": "Bader charges", "method": {"name": "r²SCAN, with Bader's analysis of the density", "program": "our DFT code", "known_error": "In our tests on over 100 crystals, our DFT code's and VASP's mean charges of an element differed by 0.01 e in the median, and by about 0.3 e at most, in perchlorates, where our DFT code's match a calculation with all the electrons."}, "notes": ["Sites are numbered by element in the order of the structure's list, and are given only where an element's atoms differ by 0.05 e or more.", "A Bader charge is not an oxidation state: in a salt it's usually smaller, and in an alloy it also counts how the atoms share the space.", "Our own script averages the atoms' charges, and gives any maximum of the density on a bond between two like atoms of a non-metal or metalloid to those atoms.", "Electrons between the atoms, as in an electride, count as an atom's unless the density has a maximum there.", "The remaining notes are on the crystal's structure and ground state.", "r²SCAN puts the magnetic metals Cr, Fe and Co too low in energy beside many of their compounds, so one that has been made can seem unstable, most of all where that element is among its competing phases.", "r²SCAN can give a metal moments that are too large, or that the real one lacks, and can choose the wrong order.", "r²SCAN's large moments on Cr made several metals' volumes over 5% too large in our tests."], "structure": {"cell": {"a": 5.944}, "sites": [["V", "4a", 0, 0, 0], ["Cr", "4b", 0.5, 0.5, 0.5], ["Cr", "4c", 0.25, 0.25, 0.25], ["Mn", "4d", 0.75, 0.75, 0.75]], "relaxed_in": "r²SCAN", "starting_structure": "a calculated one from the Open Quantum Materials Database"}, "values": {"mean_charges_e": {"V": 0.55, "Cr": -0.03, "Mn": -0.49}, "charges_of_unlike_sites_e": {"Cr1": 0.05, "Cr2": -0.11}, "mean_basin_volumes_Å3": {"V": 11.5, "Cr": 13.2, "Mn": 14.5}}, "ground_state": {"method": "r²SCAN", "program": "our DFT code", "energy_above_hull_meV_per_atom": 30, "magnetic_order": "ferrimagnetic"}, "run_times": {"this_property": ["Our DFT code, r²SCAN single point with Bader charges (4 atoms, 16×16×16 k-mesh, spin-polarised): 60 s on 4 vCPUs (AMD EPYC)."]}}